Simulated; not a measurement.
{"property": "binding of a point defect to a dislocation", "host": "GaSb", "host_structure": "zinc-blende", "dislocation": "90° Shockley partial", "burgers_vector": "1/6⟨112⟩, 2.50 Å long", "line": "⟨110⟩", "glide_plane": "{111}", "core": "Ga core", "form": "glide set, with the double-period reconstruction", "defect": "interstitial F", "series": ["Interstitials at the 90° Shockley partial (Ga core; double period) in GaSb, by defect", "Interstitial F at the dislocations of GaSb, by dislocation"], "definition": "The defect's energy in the perfect crystal less that at its best place found at the core, each over the same cell without it, so that a positive value means attraction. The defect is defined by the atoms added and removed, and may take any shape. The main value has the Fermi level at the middle of each method's own gap, and on each side the charge that HSE06 makes stable there, among those found. The cores' own bands keep their filling.", "cell": "A periodic cell of 576 atoms, 17.3 Å long along the line, has two straight dislocations of opposite sign, joined by a ribbon of intrinsic stacking fault. Each lies 21 Å from the nearest other, and the cell was strained to cancel its mean stress, except along the line. The two cores are chemically unlike, and can carry opposite charges, which shifts each one's electrostatic potential. One dislocation takes the defect.", "method": "Plane-wave PAW DFT in our DFT code, at 0 K, with no vibrations or spin–orbit coupling. Every run has a cutoff of 330 eV (the middle of its fade, and below the program's default for many elements), with our DFT code's larger frozen core for Sb, and Gaussian smearing of 0.01 eV. r²SCAN relaxed the structures, at its own lattice. The values in HSE06 and a dielectric-dependent r²SCAN hybrid (6.4% exact exchange, which is 1/ε∞ in r²SCAN) are single points on those. Each supercell's energy follows our DFT code's search for lower electronic states, magnetic ones included. The reference is a perfect supercell of 576 atoms with the same length along the line. Forces are under 0.02 eV/Å, at the k-point (¼, ¼, ¼). Charged cells have Kumagai and Oba's correction, with r²SCAN's static permittivity (a mean of 16.8), and the two cells are aligned by the potential at the atoms farthest from the cores. A charge counts only where our own test finds its carriers bound to the defect, and not spread through the cell or along a core. A carrier that only a hybrid's own relaxation would trap is missed.", "search": "At the core the learned potential PET-MAD made 96 relaxations, from unlike hollows and other places and from random leaps. At each charge of the main search another learned potential relaxed 76 starts. DFT relaxed 20 structures: the lowest of those, and at other charges its own lowest and some with a bond opened, and some for their likeness to the crystal's best. The perfect crystal was searched likewise, with 15 in DFT.", "known_errors": "This kind of calculation missed its small check against measurements. In Si, r²SCAN binds neutral O 44% and neutral B 90% more strongly than measured, and neutral Au 53% more weakly, though measurements average over sites. A weaker check of sites, mostly against images of nitride alloys, passed with 9 of 10: in eight cases in GaN, AlN and diamond (four from one experiment) r²SCAN puts the solute on the observed side of the core, as its size alone would, and in GaN it picks the dislocation that gathers more Al, but not the one that gathers more Mg. Binding energies in other hosts, and the charge levels, are unchecked. In 15 repeats, a cell with 1.8 times the atoms changed r²SCAN's binding by 0.025 eV (3%) on average, and by up to 0.08 eV (20%) for a charged dopant in GaAs. In 5, a longer line changed it by 0.016 eV (1%) on average. In 29 random cases, two searches from different seeds, one twice as wide and neither with exchanges of atoms, gave main values within 0.05 eV in 25. For a vacancy and an interstitial in SiC they differed by 0.6 and 0.7 eV (19 and 66%). In 6 cases the energy at some charge differed by over 0.1 eV, so the other charges and the levels are less sure. On 67 bindings in 14 semiconductors, r²SCAN in VASP differed by 0.024 eV (2%) on average, and at most by 0.18 eV (43%), for Cu in InP. That leaves out five in which VASP ended in another spin state, and those in which it gave no value. In 58 tests of r²SCAN, PBEsol and RPBE on small cells, these settings gave forces within 0.5% of those at 600 eV with the default cores.", "doubts": ["A charged defect's binding here includes the electrostatic potential of a charged line, which depends on the distance to the other core, and in a real crystal on its screening.", "Some of these results are doubtful; see the notes after them."], "charge": {"at_the_core": 1, "in_the_perfect_crystal": -1}, "binding_energy_eV": {"r²SCAN": 1.22, "HSE06": 1.35, "dielectric-dependent r²SCAN hybrid": 1.29}, "agreement": "All find attraction. They span 0.13 eV, or 10% of their mean size.", "by_charge": {"+3": {"r²SCAN at the core": "2 Ga at 1.92–1.98 Å, 0.0 μB, but not stable while the clean core is neutral, so the core itself may hold these carriers", "r²SCAN in the perfect crystal": "leaves holes in a band"}, "+1": {"r²SCAN at the core": "2 Ga at 1.91–1.97 Å, 0.0 μB", "r²SCAN in the perfect crystal": "1 Ga + 1 Sb at 1.94–2.06 Å, 0.0 μB, and metastable, as freeing carriers to a band gains 0.16 eV"}, "0": {"r²SCAN at the core": "probably leaves carriers on the other dislocation", "r²SCAN in the perfect crystal": "1 Ga at 1.85 Å, 1.0 μB, and metastable, as freeing carriers to a band gains 0.60 eV"}, "−1": {"r²SCAN at the core": "1 Ga at 1.97 Å, 0.0 μB, and metastable, as freeing carriers to a band gains 0.67 eV", "r²SCAN in the perfect crystal": "1 Ga at 2.02 Å, 0.0 μB"}, "−2": {"r²SCAN at the core": "changes the other dislocation's bonds, probably by passing carriers to it", "r²SCAN in the perfect crystal": "not calculated"}, "−3": {"r²SCAN at the core": "not calculated", "r²SCAN in the perfect crystal": "leaves electrons in a band"}}, "charge_levels": {"about": "Transitions between the charges that count, in eV above the perfect crystal's valence edge, so with no shallow, hydrogen-like ones. HSE06 has only the charges that r²SCAN makes stable in or near its gap, at the core or in the crystal. The core's are given only within the window in which the clean core stays neutral, as judged by the clean array's bands and by opening a bond to trap two carriers.", "r²SCAN": {"crystal's_gap": 0.42, "in_the_perfect_crystal": "none found", "window": [0.07, 0.37], "at_the_core": "none found", "binding_eV_with_the_Fermi_level_at_the_window's_ends": [1.5, 0.9]}, "HSE06": {"crystal's_gap": 0.78, "in_the_perfect_crystal": {"+1/−1": 0.14}, "window": [0.1, 0.68], "at_the_core": "none found", "binding_eV_with_the_Fermi_level_at_the_window's_ends": [1.85, 0.77]}}, "by_place": {"about": "r²SCAN's binding at each unlike place that it relaxed, with the charge −1 there and in the perfect crystal. It leaves out 5 where the defect didn't hold that charge or the other dislocation changed, which may be lower.", "columns": ["x from the core's middle (Å)", "y", "the clean site's volume (% over the crystal's)", "nearest atoms", "binding (eV)"], "rows": [[-0.1, -6.0, 4.4, "1 Ga at 1.97 Å", 0.13], [6.6, -2.4, 2.1, "1 Ga at 1.99 Å", 0.08], [2.9, -2.7, 2.4, "1 Ga at 1.98 Å", -0.08], [5.9, 1.0, -1.5, "1 Ga at 1.95 Å", -0.19], [1.2, 4.8, -3.8, "1 Ga at 2.02 Å", -0.36]]}, "structures_in_r²SCAN": {"about": "Of the main states. Atoms are given in Å from the guest, with z along the line, and at the core y normal to {111}. The crystal's nearest neighbours are 2.66 Å apart. An interstitial's clean site is the six nearest atoms of the clean cell. A Löwdin charge depends on its basis, and suits only a comparison of the two places.", "clean_core": {"period_ang": 8.67, "in_8.67_ang_of_line": {"rings_of_3_4_5_or_7_atoms": {"5": 4, "7": 8}, "atoms_without_their_four_usual_neighbours": {"Ga bonded to 1 Ga and 3 Sb": 4}}, "shortest_and_longest_bonds_ang": {"Ga–Sb": [2.61, 2.79], "Ga–Ga": [2.49, 2.5]}, "least_and_greatest_bond_angle_deg": [91, 135]}, "at_the_core": {"ang_from_the_core's_middle": 1.9, "side": "level with its middle", "clean_site's_Voronoi_volume_percent_over_the_crystal's": -0.8, "electron's_potential_energy_at_the_clean_site_over_the_far_atoms'_eV": 0.44, "nearest_atoms": "2 Ga at 1.91–1.97 Å", "host_atoms_that_moved_over_0.3_bonds": 0, "Lowdin_charge_e": -0.46, "moment_added_to_the_cell_muB": 0.0, "charge_correction_eV": 0.04, "atoms": ["F 0.00 0.00 0.00", "Ga 1.84 0.25 -0.45", "Ga -1.66 0.18 1.04", "Sb -2.78 -0.92 -1.06", "Sb 2.73 -0.95 1.68", "Sb 1.80 2.84 -0.64", "Sb -1.92 2.78 1.46", "Sb -1.09 -0.91 3.41", "Sb 2.52 -0.90 -2.72", "Ga 0.55 3.63 1.55", "Ga 1.41 -0.02 3.77", "Ga -2.04 -3.50 -0.71", "Sb -1.93 2.68 -2.90", "Ga 2.11 -3.56 1.53", "Ga -2.68 0.20 -3.57", "Ga 0.55 3.54 -2.86", "Sb -0.53 -4.34 1.41"]}, "in_the_perfect_crystal": {"nearest_atoms": "1 Ga at 2.02 Å", "host_atoms_that_moved_over_0.3_bonds": 0, "Lowdin_charge_e": -0.56, "moment_added_to_the_cell_muB": 0.0, "charge_correction_eV": 0.04, "atoms": ["F 0.00 0.00 0.00", "Ga 0.95 -0.67 -1.64", "Ga -2.55 -0.82 0.13", "Ga -0.07 2.68 0.13", "Ga 1.17 -0.83 2.28", "Sb -1.41 -1.77 -2.07", "Sb 1.20 1.92 -2.07", "Sb 2.50 -1.77 0.20", "Sb -2.60 1.84 0.14", "Sb 1.18 1.83 2.32", "Sb -1.34 -1.72 2.32"]}}, "notes_on_the_results": {"doubts": ["Our DFT code warned of gap_may_close in HSE06 and the dielectric-dependent r²SCAN hybrid."]}, "run_times": ["r²SCAN relaxation of the host alone in the dipole's cell, with a search for lower electronic states, in our DFT code (576 atoms): 64 s on one H100.", "a search of a defect's sites and shapes, with the learned potential PET-MAD, 2 runs (576 atoms): 209 to 214 s each on 16 vCPUs (Intel Xeon).", "r²SCAN relaxation of the defect in the dipole's cell, with a search for lower electronic states, in our DFT code, 20 runs (577 atoms): 71 to 263 s each on one H100.", "relaxations with a learned potential, and not DFT, 11 runs (577 atoms): 4 to 20 s each on one shared H100.", "r²SCAN relaxation of the host after the guest has left, in the dipole's cell, with a search for lower electronic states, in our DFT code (576 atoms): 87 s on one H100.", "HSE06 single point of the defect in the dipole's cell, with a search for lower electronic states, in our DFT code, 3 runs (577 atoms): 148 to 170 s each on one H100.", "HSE06 single point of the host alone in the dipole's cell, with a search for lower electronic states, in our DFT code (576 atoms): 132 s on one H100.", "r²SCAN relaxation of carriers that the clean core traps, in the dipole's cell, with a search for lower electronic states, in our DFT code, 2 runs (576 atoms): 65 to 146 s each on one H100.", "HSE06 single point of carriers that the clean core traps, in the dipole's cell, with a search for lower electronic states, in our DFT code (576 atoms): 147 s on one H100.", "dielectric-dependent r²SCAN hybrid single point of the defect in the dipole's cell, with a search for lower electronic states, in our DFT code (577 atoms): 166 s on one H100.", "dielectric-dependent r²SCAN hybrid single point of the host alone in the dipole's cell, with a search for lower electronic states, in our DFT code (576 atoms): 180 s on one H100.", "r²SCAN relaxation of the host alone in the perfect supercell, with a search for lower electronic states, in our DFT code (576 atoms): 57 s on one H100.", "r²SCAN relaxation of the defect in the perfect supercell, with a search for lower electronic states, in our DFT code, 15 runs (577 atoms): 59 to 128 s each on one H100.", "HSE06 single point of the defect in the perfect supercell, with a search for lower electronic states, in our DFT code, 2 runs (577 atoms): 145 to 154 s each on one H100.", "HSE06 single point of the host alone in the perfect supercell, with a search for lower electronic states, in our DFT code (576 atoms): 136 s on one H100.", "dielectric-dependent r²SCAN hybrid single point of the defect in the perfect supercell, with a search for lower electronic states, in our DFT code (577 atoms): 183 s on one H100.", "dielectric-dependent r²SCAN hybrid single point of the host alone in the perfect supercell, with a search for lower electronic states, in our DFT code (576 atoms): 161 s on one H100."]}